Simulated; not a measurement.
{"material": "amorphous SiO₂/largely crystalline HfO₂ with an oxide layer of 75% La and 25% Sm", "family": "dipole layers between amorphous silica and largely crystalline hafnia", "design": {"dopant": "La", "codopant": "Sm", "share": 25}, "added_cations_1e14_per_cm2": {"La": 5.44, "Sm": 1.81}, "method": "Learned potentials made this structure. NEP89 quenched the two films, and PET-MAD relaxed them, and then, with every mass set to 25 u, melted the middle of the stack at 5000 K, held it at 3200 K for 4.5 ps, cooled it to 1400 K in 9 ps and then to 100 K, and relaxed it. r²SCAN in our DFT code at 500 eV (PAW, Γ point, dipole correction) then relaxed it for up to 12 steps, towards 0.12 eV/Å. Atoms tagged 0 stayed where the potentials put them, and those tagged 2 moved as one body. The undoped stacks' and crystalline oxides' values were calculated beforehand in our DFT code, with the same PAW files. A threshold shift is the vacuum step of a blank, which is the same stack with a layer of HfO₂, less this stack's. The learned potential is poor for open 4f shells, so it melted Y in place of Sm, and only the DFT relaxation tells the two apart. There Sm is trivalent, with its 4f electrons held in the core, so their levels are left out of the gap.", "check_against_measurements": "This method missed its check: for six elements, differences between mean shifts were 0.32 V off, where 0.25 was allowed and predicting no change gives 0.44. That supports a large change's direction, and not its size. The other quantities are unchecked. No measured shift was compared for Sm.", "limits": "There is no silicon channel, gate metal or fixed charge, and the layer was put at the interface by hand. The potentials have no explicit long-range electrostatics. PET-MAD's energies favour large dipoles more than r²SCAN's do, so it probably exaggerates differences between layers. The slab's free faces can set its gap. The melt's height is fixed by an assumed volume for each oxide, which the added thickness mostly repeats.", "note": "This is one small glass. Its step scatters from glass to glass by 0.6 to 1.2 V, depending on the layer, so only the mean of many is a prediction. A state's shares are as our DFT code divides it among the atoms, and another division would give other shares.", "caution": "Some of these results are doubtful; see the notes after them.", "zero_of_the_shifts": "The blank only adds HfO₂ to HfO₂, which should shift nothing, yet its vacuum step lies 0.26 ± 0.05 V from that of the stack with no layer, for an unknown cause. So the zero of these shifts is unsure by about that much, and those from the blank were mostly more negative than the measured ones.", "threshold_shift_of_all_cells_V": {"mean": -0.629, "standard_error": 0.072, "cells": 127, "mean_from_the_stack_with_no_layer": -0.373}, "r2SCAN": {"vacuum_step_hafnia_less_silica_eV": -0.668, "slab_gap_eV": 4.046, "highest_filled_state_shares": {"O": 0.96, "Si": 0.0, "Hf": 0.04, "La": 0.0, "Sm": 0.0}, "lowest_empty_state_shares": {"O": 0.38, "Si": 0.01, "Hf": 0.38, "La": 0.23, "Sm": 0.01}, "threshold_shift_V": -0.698, "largest_force_left_eV_per_angstrom": 0.046, "dopants": {"La": {"effective_coordination_number": 5.38, "oxygen_bond_angstrom": 2.444, "share_of_its_oxygens_on_Si": 0.41, "share_of_its_oxygens_on_Hf": 0.81}, "Sm": {"effective_coordination_number": 6.78, "oxygen_bond_angstrom": 2.445, "share_of_its_oxygens_on_Si": 0.21, "share_of_its_oxygens_on_Hf": 1.0}}, "Si_O_Si_bridges": 40, "oxygens_on_one_Si": 16, "O_O_bonds": 0}, "structure_from_the_learned_potentials": {"cell_angstrom": [10.5, 10.5, 30.0], "elements": "O O O O O Si Si O Si Si Si Si O O O O O O Si O O O Si O Si Si O Si Si O O O O O O Si O O O O Si O O O O Si Si Si O O O Si Si Si O O O O O O O Si O O O Si O O Si Si O O Hf O O O Hf Hf O O O O Hf O O Hf O O Hf O Hf O O O Hf O O O O O Hf Hf O O O O O O O Hf O O O O O O O Hf Hf Hf Hf O O O O O Hf O O Hf Hf O O Hf Hf O O Hf Hf O Hf Hf O O O La O Sm O O O La La O La O Sm O La O O La O O", "tags": "00011101110100101100001110110011101000110001010010101100001001111000111112211211212111211122221112222112222221121112112221112222221211211211122111111111111111111111", "positions_angstrom": [[0.65, 7.372, 8.896], [7.923, 1.244, 9.125], [8.606, 9.774, 6.112], [3.137, 4.087, 11.336], [4.536, 8.497, 10.984], [8.063, 6.73, 10.201], [7.054, 9.508, 6.555], [7.062, 6.967, 11.441], [8.259, 2.804, 9.48], [6.836, 3.293, 12.191], [3.577, 5.791, 7.487], [3.801, 7.484, 12.032], [9.646, 9.429, 8.42], [1.666, 3.479, 5.56], [9.037, 8.004, 10.424], [0.365, 2.667, 7.658], [9.936, 4.36, 12.58], [2.541, 6.682, 11.347], [6.63, 6.561, 7.29], [2.725, 1.775, 7.182], [2.504, 6.864, 6.888], [7.392, 6.573, 8.735], [3.669, 1.323, 17.77], [0.804, 1.115, 11.736], [8.535, 2.335, 17.689], [6.426, 0.661, 8.862], [5.622, 0.379, 10.234], [10.007, 4.387, 10.995], [10.016, 9.482, 6.852], [9.395, 3.806, 5.788], [9.663, 2.965, 10.25], [8.891, 5.391, 10.396], [4.783, 6.203, 12.275], [0.58, 0.2, 6.669], [5.213, 10.304, 12.776], [1.262, 1.297, 7.671], [8.175, 3.65, 8.1], [7.003, 2.709, 5.861], [7.154, 3.267, 10.612], [6.961, 4.781, 12.928], [0.353, 3.848, 6.512], [1.536, 0.612, 9.1], [5.041, 6.431, 7.579], [3.112, 0.113, 11.073], [3.737, 4.37, 6.741], [6.334, 6.293, 12.708], [5.783, 1.675, 6.17], [3.136, 2.977, 6.176], [3.887, 1.235, 16.15], [4.432, 2.27, 5.443], [6.274, 0.349, 15.198], [7.929, 3.869, 6.514], [2.433, 5.292, 10.472], [1.554, 0.2, 10.656], [6.676, 9.743, 8.128], [6.801, 7.912, 6.385], [5.627, 1.62, 7.805], [6.175, 0.134, 5.729], [7.739, 6.521, 16.273], [0.434, 5.36, 7.128], [0.163, 8.031, 6.435], [10.307, 8.548, 9.608], [0.78, 9.27, 10.664], [5.29, 2.898, 12.305], [3.428, 8.269, 13.402], [0.928, 6.899, 7.341], [2.892, 5.455, 8.919], [7.207, 5.324, 6.403], [4.63, 10.104, 11.258], [3.776, 3.355, 12.638], [0.901, 4.882, 10.397], [7.598, 2.731, 16.447], [4.095, 9.992, 14.508], [1.519, 0.077, 22.544], [10.263, 8.182, 24.554], [3.748, 2.87, 18.277], [5.784, 6.762, 15.974], [3.266, 1.493, 23.027], [4.388, 8.872, 19.991], [10.46, 1.492, 20.847], [6.768, 0.124, 24.499], [3.272, 1.155, 20.829], [10.264, 6.742, 23.03], [5.002, 0.533, 18.39], [5.61, 7.484, 17.957], [8.573, 8.161, 20.321], [5.015, 7.856, 22.74], [3.627, 6.467, 16.067], [1.382, 0.029, 20.356], [5.474, 4.774, 16.403], [5.016, 9.33, 24.129], [8.527, 5.328, 22.545], [3.266, 0.124, 24.5], [8.512, 7.854, 22.743], [1.286, 1.457, 13.629], [3.265, 6.466, 20.969], [10.149, 6.999, 20.913], [6.762, 8.182, 24.557], [5.015, 2.608, 22.737], [6.767, 5.373, 24.499], [5.016, 4.079, 24.128], [0.555, 4.469, 17.743], [6.392, 7.185, 14.038], [10.268, 5.373, 24.504], [3.266, 5.374, 24.502], [3.266, 8.184, 24.555], [8.527, 0.076, 22.545], [1.518, 5.326, 22.545], [10.268, 0.122, 24.502], [3.859, 4.95, 17.59], [10.057, 2.768, 17.178], [8.516, 2.605, 22.742], [1.695, 8.68, 19.646], [2.968, 6.594, 18.508], [0.048, 6.302, 18.37], [1.515, 7.855, 22.744], [1.039, 3.245, 14.411], [1.432, 6.681, 19.988], [3.264, 6.744, 23.029], [6.763, 6.744, 23.03], [1.516, 9.329, 24.13], [4.876, 5.001, 19.38], [6.835, 7.086, 20.829], [1.608, 4.544, 19.5], [5.02, 0.081, 22.544], [10.268, 2.932, 24.552], [8.516, 9.328, 24.129], [6.764, 2.934, 24.553], [1.519, 2.605, 22.74], [1.518, 4.078, 24.129], [9.516, 7.265, 16.787], [3.268, 2.933, 24.554], [2.172, 4.324, 16.69], [5.065, 6.99, 19.896], [6.765, 1.495, 23.029], [9.844, 9.764, 20.166], [4.745, 8.831, 15.959], [8.519, 4.078, 24.129], [5.182, 0.104, 20.399], [6.678, 1.461, 20.956], [8.532, 0.965, 20.21], [10.267, 1.492, 23.028], [5.017, 5.329, 22.543], [8.501, 8.056, 18.367], [3.18, 1.938, 13.131], [0.156, 0.003, 16.484], [9.876, 1.003, 14.492], [3.018, 8.408, 17.502], [8.57, 0.68, 17.959], [2.097, 10.444, 14.714], [8.386, 2.784, 19.214], [5.557, 2.69, 15.238], [3.477, 3.851, 20.705], [0.892, 8.364, 16.631], [2.024, 5.506, 14.645], [10.354, 5.475, 15.945], [6.958, 9.544, 17.478], [7.584, 2.303, 13.24], [7.839, 10.348, 13.844], [2.276, 0.497, 18.257], [8.72, 9.17, 15.908], [9.28, 3.605, 14.639], [3.847, 4.249, 13.987], [7.135, 9.775, 19.837]]}, "structure_after_r2SCAN": {"cell_angstrom": [10.5, 10.5, 30.0], "elements": "O O O O O Si Si O Si Si Si Si O O O O O O Si O O O Si O Si Si O Si Si O O O O O O Si O O O O Si O O O O Si Si Si O O O Si Si Si O O O O O O O Si O O O Si O O Si Si O O Hf O O O Hf Hf O O O O Hf O O Hf O O Hf O Hf O O O Hf O O O O O Hf Hf O O O O O O O Hf O O O O O O O Hf Hf Hf Hf O O O O O Hf O O Hf Hf O O Hf Hf O O Hf Hf O Hf Hf O O O La O Sm O O O La La O La O Sm O La O O La O O", "tags": "00011101110100101100001110110011101000110001010010101100001001111000111112211211212111211122221112222112222221121112112221112222221211211211122111111111111111111111", "positions_angstrom": [[0.65, 7.372, 8.896], [7.923, 1.244, 9.125], [8.606, 9.774, 6.112], [2.869, 3.841, 11.163], [4.297, 8.392, 10.756], [8.013, 6.749, 10.21], [7.054, 9.508, 6.555], [6.985, 7.046, 11.41], [8.164, 2.821, 9.489], [6.598, 3.228, 12.013], [3.577, 5.791, 7.487], [3.635, 7.352, 11.847], [9.646, 9.429, 8.42], [1.666, 3.479, 5.56], [9.032, 7.982, 10.416], [0.365, 2.667, 7.658], [10.122, 4.609, 12.58], [2.329, 6.494, 11.333], [6.63, 6.561, 7.29], [2.725, 1.775, 7.182], [2.504, 6.864, 6.888], [7.392, 6.573, 8.735], [3.257, 1.156, 17.527], [0.738, 1.127, 11.658], [8.174, 2.147, 17.425], [6.426, 0.661, 8.862], [5.572, 0.298, 10.18], [9.949, 4.437, 11.007], [10.016, 9.482, 6.852], [9.395, 3.806, 5.788], [9.458, 2.974, 10.435], [8.751, 5.373, 10.47], [4.673, 6.087, 11.938], [0.58, 0.2, 6.669], [5.135, 10.088, 12.632], [1.262, 1.297, 7.671], [8.175, 3.65, 8.1], [7.003, 2.709, 5.861], [6.887, 3.253, 10.427], [6.809, 4.714, 12.731], [0.353, 3.848, 6.512], [1.536, 0.612, 9.1], [5.041, 6.431, 7.579], [3.07, 0.109, 11.053], [3.737, 4.37, 6.741], [6.163, 6.228, 12.533], [5.783, 1.675, 6.17], [3.136, 2.977, 6.176], [3.551, 1.088, 15.922], [4.432, 2.27, 5.443], [5.937, 0.207, 15.02], [7.929, 3.869, 6.514], [2.276, 5.154, 10.38], [1.52, 0.188, 10.636], [6.676, 9.743, 8.128], [6.801, 7.912, 6.385], [5.627, 1.62, 7.805], [6.175, 0.134, 5.729], [7.352, 6.266, 16.036], [0.434, 5.36, 7.128], [0.163, 8.031, 6.435], [10.296, 8.536, 9.603], [0.762, 9.251, 10.667], [5.064, 2.834, 12.203], [3.297, 8.146, 13.205], [0.928, 6.899, 7.341], [2.892, 5.455, 8.919], [7.207, 5.324, 6.403], [4.542, 9.968, 11.127], [3.517, 3.206, 12.509], [0.742, 4.805, 10.131], [7.289, 2.599, 16.162], [3.908, 9.845, 14.331], [1.098, -0.183, 22.264], [9.842, 7.923, 24.274], [3.296, 2.694, 18.037], [5.404, 6.538, 15.756], [2.845, 1.234, 22.748], [3.992, 8.652, 19.644], [10.033, 1.272, 20.581], [6.346, -0.136, 24.219], [2.86, 0.923, 20.56], [9.843, 6.482, 22.751], [4.572, 0.362, 18.156], [5.213, 7.188, 17.719], [8.153, 7.954, 20.055], [4.594, 7.597, 22.461], [3.248, 6.323, 15.82], [0.954, -0.182, 20.095], [5.065, 4.56, 16.168], [4.594, 9.07, 23.849], [8.105, 5.069, 22.265], [2.844, -0.135, 24.22], [8.091, 7.595, 22.463], [1.112, 1.245, 13.587], [2.853, 6.244, 20.704], [9.724, 6.784, 20.64], [6.34, 7.923, 24.277], [4.594, 2.348, 22.457], [6.346, 5.113, 24.22], [4.594, 3.82, 23.848], [0.171, 4.27, 17.501], [6.076, 7.08, 13.872], [9.847, 5.114, 24.224], [2.844, 5.115, 24.222], [2.845, 7.925, 24.275], [8.105, -0.183, 22.265], [1.097, 5.067, 22.265], [9.846, -0.137, 24.222], [3.438, 4.788, 17.342], [9.712, 2.544, 16.945], [8.095, 2.346, 22.462], [1.274, 8.477, 19.412], [2.556, 6.403, 18.271], [-0.337, 6.099, 18.115], [1.094, 7.595, 22.464], [0.772, 3.011, 14.298], [1.016, 6.473, 19.732], [2.843, 6.485, 22.75], [6.342, 6.484, 22.751], [1.095, 9.07, 23.85], [4.47, 4.783, 19.123], [6.419, 6.868, 20.568], [1.217, 4.341, 19.239], [4.599, -0.179, 22.264], [9.846, 2.673, 24.272], [8.095, 9.069, 23.85], [6.343, 2.674, 24.273], [1.097, 2.346, 22.46], [1.097, 3.819, 23.849], [9.108, 7.04, 16.547], [2.847, 2.673, 24.274], [1.772, 4.182, 16.436], [4.648, 6.753, 19.653], [6.344, 1.236, 22.749], [9.425, 9.563, 19.855], [4.524, 8.664, 15.771], [8.098, 3.819, 23.849], [4.768, -0.127, 20.136], [6.25, 1.241, 20.68], [8.107, 0.764, 19.933], [9.846, 1.232, 22.748], [4.596, 5.07, 22.263], [8.105, 7.826, 18.112], [3.058, 1.778, 13.151], [-0.236, -0.239, 16.302], [9.647, 0.78, 14.27], [2.652, 8.28, 17.256], [8.177, 0.497, 17.67], [1.872, 10.168, 14.599], [7.965, 2.588, 18.945], [5.203, 2.538, 15.038], [3.084, 3.624, 20.443], [0.453, 8.127, 16.37], [1.594, 5.379, 14.365], [9.951, 5.255, 15.698], [6.493, 9.344, 17.183], [7.398, 2.206, 12.973], [7.563, 10.163, 13.658], [1.869, 0.303, 17.965], [8.344, 8.946, 15.609], [9.026, 3.407, 14.421], [3.503, 4.217, 13.756], [6.724, 9.565, 19.587]]}, "notes_on_the_results": {"known_limit": "Where our DFT code holds a lanthanide's 4f shell in the core, it uses pslibrary's PAW files with an added f projector. That projector was set by agreement with VASP, so a repeat in VASP isn't wholly independent. "}, "run_times": ["melt and quench of 2 cells with the learned potential PET-MAD, 64 runs (164 atoms): 2,258 to 6,462 s each on 4 vCPUs (AMD EPYC, Intel Xeon).", "r²SCAN relaxation in our DFT code, 128 runs (164 atoms): 135 to 974 s each on 16 vCPUs (AMD EPYC, Intel Xeon).", "HSE06 single point in our DFT code, 4 runs (164 atoms): 419 to 680 s each on 16 vCPUs (AMD EPYC, Intel Xeon)."]}